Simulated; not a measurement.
{"formula": "LaSc5Ir4", "space_group": "P4/mmm", "property": "plasma frequency and Fermi velocity", "method": {"name": "r²SCAN", "program": "The DFT code and BoltzTraP2 26.3.1", "known_error": "In our tests on 28 metals, its plasma frequencies missed the measured ones by 13% in the median and were mostly too high, most of all in the magnets Fe and FeSn, at 1.7 and 2.6 times the measured."}, "notes": ["BoltzTraP2 interpolated the bands from 4746 irreducible k-points. The sums over the Fermi surface are at 300 K, without spin–orbit coupling. The plasma frequency is Drude's, unscreened. All electrons are taken to have one mean free path λ, which isn't calculated. Correlations that make electrons heavier are left out."], "structure": {"cell": {"a": 3.205, "c": 18.775}, "sites": [["La", "1a", 0, 0, 0], ["Sc", "1d", 0.5, 0.5, 0.5], ["Sc", "2h", 0.5, 0.5, 0.1553], ["Sc", "2h", 0.5, 0.5, 0.3272], ["Ir", "2g", 0, 0, 0.2377], ["Ir", "2g", 0, 0, 0.4132]], "relaxed_in": "r²SCAN", "starting_structure": "a calculated one from the Alexandria database"}, "values": {"plasma_frequency_eV": 2.84, "rms_fermi_velocity_1e5_m_per_s": 4.31, "resistivity_times_mean_free_path_1e-16_ohm_m2": 29.2, "lowest_plasma_frequency_eV": 1.38, "highest_plasma_frequency_eV": 3.33, "resistivity_times_mean_free_path_along_best_axis_1e-16_ohm_m2": 21.5, "resistivity_times_mean_free_path_along_worst_axis_1e-16_ohm_m2": 101}, "ground_state": {"method": "r²SCAN", "program": "dft", "energy_above_hull_meV_per_atom": 41, "magnetic_order": "none"}, "notes_on_the_results": {"notes": ["The plasma frequency is 3.33 eV in the ab plane and 1.38 along c, with a root mean square of 2.84. On their own k-mesh, these sums have 0.32 states per eV and atom at the Fermi level.", "The resistivity times λ is 21.5 × 10⁻¹⁶ Ω m² in the ab plane and 101 along c, with a harmonic mean of 29.2."]}, "run_times": {"this_property": ["r²SCAN single point with band energies (10 atoms, 288 k-points, bands at 57 k-points): 24 s on 4 vCPUs (AMD EPYC).", "r²SCAN single point with band energies, 14 runs (10 atoms, 288 k-points): from 10 s (bands at 132 k-points) to 36 s (bands at 1,186 k-points) on 16 vCPUs (AMD EPYC), summing to 5.9 min.", "BoltzTraP2, band interpolation and Boltzmann transport, 5 runs (10 atoms, 12 bands): from 5 s (57 irreducible k-points) to 26 s (1,764 irreducible k-points) on 4 vCPUs, summing to 54 s.", "BoltzTraP2, band interpolation and Boltzmann transport (10 atoms, 12 bands, 4,746 irreducible k-points): 97 s on 32 vCPUs (Intel Xeon).", "Together these used 2.5 vCPU-hours."]}}